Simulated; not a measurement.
{"formula": "C16H15NO4S", "space_group": "P-1", "property": "Bader charges", "method": {"name": "r²SCAN+rVV10, with Bader's analysis of the density", "program": "our DFT code", "known_error": "In our tests on over 100 crystals, our DFT code's and VASP's mean charges of an element differed by 0.01 e in the median, and by about 0.3 e at most, in perchlorates, where our DFT code's match a calculation with all the electrons."}, "notes": ["Sites are numbered by element in the order of the structure's list, and are given only where an element's atoms differ by 0.05 e or more.", "A Bader charge is not an oxidation state: in a salt it's usually smaller, and in an alloy it also counts how the atoms share the space.", "Our own script averages the atoms' charges, and gives any maximum of the density on a bond between two like atoms of a non-metal or metalloid to those atoms.", "The remaining notes are on the crystal's structure and ground state.", "In a crystal of molecules, the gap in r²SCAN+rVV10 was typically 35 to 45% narrower than by G₀W₀ in our tests."], "structure": {"cell": {"a": 7.637, "b": 8.492, "c": 11.044, "alpha": 84.12, "beta": 81.85, "gamma": 81.21}, "sites": [["C", "2i", 0.0163, 0.4003, 0.2017], ["C", "2i", 0.0105, 0.8913, 0.3479], ["C", "2i", 0.0292, 0.5551, 0.1509], ["C", "2i", 0.0367, 0.7635, 0.4365], ["C", "2i", 0.1203, 0.3472, 0.8866], ["C", "2i", 0.1499, 0.9197, 0.2563], ["C", "2i", 0.1456, 0.6595, 0.7844], ["C", "2i", 0.2036, 0.6681, 0.4342], ["C", "2i", 0.2235, 0.061, 0.9018], ["C", "2i", 0.2616, 0.1838, 0.4644], ["C", "2i", 0.2815, 0.4104, 0.8781], ["C", "2i", 0.2933, 0.5658, 0.8269], ["C", "2i", 0.3162, 0.825, 0.2521], ["C", "2i", 0.3413, 0.6995, 0.3436], ["C", "2i", 0.3789, 0.0858, 0.8012], ["C", "2i", 0.4622, 0.86, 0.1517], ["H", "2i", -0.0125, 0.163, 0.9826], ["H", "2i", 0.1167, 0.0318, 0.6503], ["H", "2i", 0.134, 0.3263, 0.2303], ["H", "2i", 0.1547, 0.6029, 0.1419], ["H", "2i", 0.1292, 0.0184, 0.1867], ["H", "2i", 0.1575, 0.7796, 0.7441], ["H", "2i", 0.2204, 0.5695, 0.504], ["H", "2i", 0.2544, 0.0596, 0.4503], ["H", "2i", 0.3256, 0.188, 0.5464], ["H", "2i", 0.3289, 0.177, 0.7322], ["H", "2i", 0.3404, 0.2363, 0.3852], ["H", "2i", 0.4182, 0.6134, 0.8232], ["H", "2i", 0.4081, 0.954, 0.0868], ["H", "2i", 0.4699, 0.6244, 0.3434], ["H", "2i", 0.4778, 0.8644, 0.8075], ["O", "2i", 0.0899, 0.2778, 0.4724], ["O", "2i", 0.2048, 0.9245, 0.9469], ["O", "2i", 0.3977, 0.2366, 0.071], ["O", "2i", 0.4349, 0.9439, 0.7437], ["N", "2i", 0.1055, 0.1893, 0.933], ["S", "2i", 0.4703, 0.3087, 0.9469]], "relaxed_in": "r²SCAN+rVV10", "starting_structure": "a measured one from the Crystallography Open Database"}, "values": {"mean_charges_e": {"C": 0.19, "H": 0.13, "O": -1.23, "N": -1.36, "S": 1.28}, "charges_of_unlike_sites_e": {"C1": 0.0, "C2": -0.04, "C3": -0.01, "C4": 0.53, "C5": 0.42, "C6": -0.03, "C7": -0.01, "C8": -0.01, "C9": 1.51, "C10": 0.46, "C11": -0.21, "C12": -0.03, "C13": -0.01, "C14": -0.05, "C15": 0.58, "C16": -0.11, "H1": 0.52, "H2": 0.06, "H3": 0.09, "H4": 0.08, "H5": 0.06, "H6": 0.07, "H7": 0.07, "H8": 0.06, "H9": 0.02, "H10": 0.04, "H11": 0.06, "H12": 0.08, "H13": 0.1, "H14": 0.04, "H15": 0.62, "O1": -1.16, "O2": -1.24, "O3": -1.33, "O4": -1.16}, "mean_basin_volumes_Å3": {"C": 9.7, "H": 5.8, "O": 15.8, "N": 12.7, "S": 15.8}}, "ground_state": {"method": "r²SCAN+rVV10", "program": "our DFT code", "energy_above_hull_meV_per_atom": 233, "magnetic_order": "none"}, "notes_on_the_results": {"notes": ["The basins leave out 4% of the cell, where the density is under 0.001 electrons per bohr³.", "The remaining notes are on the crystal's structure and ground state.", "Its volume ends 5% smaller than in the measured structure from which it began. The calculation leaves out thermal and zero-point expansion."]}, "run_times": {"this_property": ["Our DFT code, r²SCAN+rVV10 single point with Bader charges (74 atoms, 72 k-points): 77 s on 16 vCPUs (Intel Xeon)."]}}